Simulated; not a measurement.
{"material": "P2₁/m Nb₂Se₃(10-1) on Fm-3m Pd(110)", "family": "joints between two conductors", "design": {"substrate": "Pd", "film": "Nb2Se3", "fit": 1}, "method": "One abrupt interface between two stoichiometric slabs in vacuum, at 0 K, with the film strained to the substrate. Indices are on the axes of each space group's standard setting. Each crystal was relaxed beforehand in r²SCAN+rVV10 in VASP. The learned potential PET-MAD ranked its faces and endings, and with D3 chose the arrangement, and but for magnetic metals and some other magnets set the film's thinning and inner displacements and each slab's far face, which DFT holds as they are. r²SCAN+rVV10 in our DFT code (PAW, 480 eV, dipole correction) relaxed up to 6 Å on each side of the interface, and the same atoms of each slab alone, for up to three pairs of endings. The values are those of the pair with the highest work of separation less the cost of its two cuts, which is the potential's less what the bare slabs gain in DFT.", "check_against_measurements": {"summary": "The works were compared with published values for 30 pairs. The 6 pairs of solid elements, whose values rest on estimated surface energies, were 0.27 J/m² off (root mean square), but the 24 of a metal on a carbide, nitride or boride, mostly measured as liquid drops and then raised by 28% (the median by which the solid metals' calculated surface energies exceed their liquids' measured surface tensions), were 1.3 J/m² too high on average, and their differences hardly beat predicting none (1.15 against 1.26 J/m²). The work functions of 41 faces, nearly all of elements, were 0.31 eV off, and 0.11 eV too low on average. Works between other compounds, and the distance, are unchecked. About a fifth of the library was added after this comparison: most of its magnets, ordered alloys and semimetals, every crystal of over 24 atoms, and those with Pr, Nd or a noble gas.", "properties": {"work of separation": {"bar": "missed, with an error in a change of 1.18 J/m², against a bar of 0.45 and 1.44 for predicting no change", "least_change_taken_as_resolved": "1.45 J/m²"}, "contact potential": {"bar": "missed, with an error in a change of 0.41 eV, against a bar of 0.30 and 0.82 for predicting no change", "least_change_taken_as_resolved": "0.45 eV"}}}, "warnings": ["Nothing tests how far the two crystals would react in time, or whether this interface could be grown. Other faces, endings or oxygen contents can give very different values."], "substrate": {"formula": "Pd", "space_group": "Fm-3m", "lattice_lengths_A": [3.897, 3.897, 3.897], "face": "(110)", "cells_in_the_ending": 1, "outer_planes_before_relaxing": "Pd, Pd at 1.4 Å, Pd at 2.8 Å", "bare_work_function_eV": 4.87}, "film": {"formula": "Nb2Se3", "space_group": "P2_1/m", "lattice_lengths_A": [6.554, 3.453, 9.237], "face": "(10-1)", "cells_in_the_ending": 1, "outer_planes_before_relaxing": "Se₂, NbSe at 0.6 Å, Nb₂ at 1.8 Å, NbSe at 3.1 Å", "on_the_relaxed_bare_face": "each element's outermost atom lies at a depth of 0.0 Å for Se and 1.0 Å for Nb", "note": "The lattice lengths are the unstrained crystal's, and the bare levels the strained film's.", "bare_work_function_eV": 4.86}, "fit": "2 cells of Nb₂Se₃(10-1) on 6 of Pd(110), with [010] along [1-1-1], in 64.4 Å² and 94 atoms; the film is strained by −2.2% and −4.2% in the plane and +2.3% along its normal", "values": {"work_of_separation_J_per_m2": 1.72, "shortest_distance_across_A": 2.34, "contact_potential_eV": -0.01}, "standard_errors": {}, "definitions": {"work_of_separation_J_per_m2": "The energy to part the interface into two relaxed slabs, with the film still strained.", "shortest_distance_across_A": "The shortest distance between an atom of the substrate and one of the film.", "contact_potential_eV": "The film's work function less the substrate's, on the bare faces that join."}, "search": ["the learned potential PET-MAD, with D3's dispersion, relaxed 32 placings, and has a work of separation of 1.90 J/m² for this one", "Nb₂Se₃ ends, before relaxing and in one cell of its face, in Se₂, NbSe at 0.6 Å, Nb₂ at 1.8 Å, NbSe at 3.1 Å"], "other_endings": [], "bonding": "shortest distance across 2.34 Å (Se–Pd, the film's atom first); contacts within 1.17 times their covalent radii and 0.7 Å of both atoms' shortest: Se–Pd 12.4 per nm² at 2.34–2.91 Å, Nb–Pd 3.1 per nm² at 2.77–3.15 Å", "structure": {"cell_A": [[5.512, 3.897, 0.0], [-5.512, 7.794, 0.0], [0.0, 0.0, 35.84]], "symbols": "Pd Pd Pd Pd Pd Pd Pd Pd Pd Pd Pd Pd Pd Pd Pd Pd Pd Pd Pd Pd Pd Pd Pd Pd Pd Pd Pd Pd Pd Pd Pd Pd Pd Pd Pd Pd Pd Pd Pd Pd Pd Pd Pd Pd Pd Pd Pd Pd Pd Pd Pd Pd Pd Pd Se Se Se Nb Nb Nb Nb Se Se Se Se Se Se Nb Nb Nb Nb Se Se Se Se Se Se Nb Nb Nb Nb Se Se Se Se Se Se Nb Nb Nb Nb Se Se Se", "substrate_atoms": 54, "positions_from_the_learned_potential_A": [[-2.75, 3.9, 6.67], [-1.37, 5.85, 7.93], [-2.75, 3.9, 9.35], [-1.38, 5.85, 10.72], [2.76, 7.79, 12.07], [-1.38, 5.87, 13.45], [-2.76, 3.92, 14.79], [-1.4, 5.88, 16.2], [2.73, 7.78, 17.39], [-2.75, 7.79, 6.67], [-1.37, 9.74, 7.93], [-2.75, 7.8, 9.35], [-1.38, 9.74, 10.72], [-2.76, 7.79, 12.07], [-1.38, 9.72, 13.45], [-2.76, 7.8, 14.86], [-1.35, 9.7, 16.24], [-2.8, 7.88, 17.66], [-5.5, 7.79, 6.67], [1.38, 1.95, 7.93], [-5.51, 7.8, 9.35], [1.38, 1.95, 10.72], [0.0, 0.0, 12.07], [1.37, 1.93, 13.44], [-0.01, 11.67, 14.82], [1.36, 1.93, 16.18], [5.49, 3.92, 17.61], [0.01, 3.9, 6.67], [1.38, 5.85, 7.93], [0.01, 3.9, 9.35], [1.38, 5.85, 10.72], [0.0, 3.9, 12.07], [1.38, 5.85, 13.43], [-0.01, 3.9, 14.8], [1.36, 5.83, 16.15], [0.01, 3.9, 17.56], [0.01, 7.79, 6.67], [-4.13, 5.85, 7.93], [0.01, 7.8, 9.35], [-4.13, 5.85, 10.72], [0.0, 7.79, 12.07], [-4.13, 5.86, 13.45], [0.01, 7.8, 14.84], [1.35, 9.77, 16.25], [-0.03, 7.73, 17.67], [2.76, 3.9, 6.67], [-1.37, 1.95, 7.93], [2.76, 3.9, 9.35], [-1.38, 1.95, 10.72], [2.76, 3.9, 12.07], [4.13, 5.84, 13.43], [2.75, 3.87, 14.78], [-1.36, 1.95, 16.16], [2.78, 3.87, 17.4], [0.48, 4.92, 29.13], [3.64, 3.36, 29.17], [-1.61, 7.87, 28.71], [0.82, 7.36, 28.22], [2.6, 4.84, 27.42], [2.57, 1.95, 27.29], [-1.19, 7.27, 26.15], [1.27, 6.71, 25.83], [1.5, 3.47, 25.59], [-0.92, 9.81, 25.4], [-1.1, 7.15, 23.26], [2.03, 5.68, 23.04], [2.23, 2.43, 22.65], [-0.84, 9.64, 22.38], [0.8, 7.12, 21.38], [0.9, 4.26, 21.25], [-2.8, 9.56, 20.18], [-0.35, 9.02, 19.83], [-0.15, 5.72, 19.37], [3.0, 4.31, 19.67], [3.23, 6.87, 29.13], [0.88, 1.41, 29.17], [1.15, 9.82, 28.71], [-1.93, 5.41, 28.22], [-0.16, 2.9, 27.42], [5.32, 3.9, 27.29], [1.57, 9.22, 26.15], [-1.48, 4.76, 25.83], [4.26, 5.42, 25.59], [-3.67, 7.86, 25.4], [1.65, 9.1, 23.18], [-0.74, 3.74, 23.11], [5.03, 4.32, 22.72], [-3.54, 7.74, 22.38], [-1.71, 5.35, 21.38], [3.8, 6.21, 21.28], [-0.04, 11.49, 20.24], [-3.11, 7.0, 19.9], [2.64, 7.69, 19.72], [0.23, 2.32, 19.47]], "relaxed_positions_A": [[-2.75, 3.9, 6.67], [-1.37, 5.85, 7.93], [-2.75, 3.9, 9.35], [-1.38, 5.85, 10.72], [2.76, 7.79, 12.07], [-1.37, 5.87, 13.46], [-2.76, 3.93, 14.79], [-1.38, 5.89, 16.23], [2.73, 7.79, 17.38], [-2.75, 7.79, 6.67], [-1.37, 9.74, 7.93], [-2.75, 7.8, 9.35], [-1.38, 9.74, 10.72], [-2.76, 7.79, 12.07], [-1.38, 9.73, 13.46], [-2.75, 7.8, 14.87], [-1.35, 9.72, 16.24], [-2.79, 7.9, 17.65], [-5.5, 7.79, 6.67], [1.38, 1.95, 7.93], [-5.51, 7.8, 9.35], [1.38, 1.95, 10.72], [0.0, 0.0, 12.07], [1.37, 1.93, 13.44], [-0.01, 11.69, 14.83], [1.37, 1.95, 16.18], [5.5, 3.96, 17.61], [0.01, 3.9, 6.67], [1.38, 5.85, 7.93], [0.01, 3.9, 9.35], [1.38, 5.85, 10.72], [0.0, 3.9, 12.07], [1.37, 5.85, 13.44], [-0.01, 3.91, 14.81], [1.36, 5.84, 16.17], [0.01, 3.91, 17.58], [0.01, 7.79, 6.67], [-4.13, 5.85, 7.93], [0.01, 7.8, 9.35], [-4.13, 5.85, 10.72], [0.0, 7.79, 12.07], [-4.14, 5.86, 13.47], [0.02, 7.81, 14.85], [1.36, 9.8, 16.28], [-0.04, 7.77, 17.65], [2.76, 3.9, 6.67], [-1.37, 1.95, 7.93], [2.76, 3.9, 9.35], [-1.38, 1.95, 10.72], [2.76, 3.9, 12.07], [4.13, 5.84, 13.44], [2.75, 3.88, 14.79], [-1.37, 1.96, 16.17], [2.77, 3.89, 17.4], [0.48, 4.89, 29.27], [3.64, 3.33, 29.31], [-1.61, 7.84, 28.84], [0.82, 7.32, 28.36], [2.59, 4.81, 27.56], [2.57, 1.92, 27.43], [-1.19, 7.24, 26.29], [1.27, 6.68, 25.97], [1.5, 3.44, 25.73], [-0.92, 9.78, 25.54], [-1.09, 7.1, 23.32], [2.02, 5.63, 23.14], [2.25, 2.37, 22.81], [-0.81, 9.59, 22.49], [0.85, 7.1, 21.45], [0.95, 4.2, 21.31], [-2.81, 9.52, 20.36], [-0.38, 8.98, 19.89], [-0.12, 5.67, 19.48], [3.02, 4.23, 19.7], [3.23, 6.84, 29.27], [0.88, 1.38, 29.31], [1.15, 9.79, 28.84], [-1.93, 5.38, 28.36], [-0.16, 2.86, 27.56], [5.32, 3.87, 27.43], [1.57, 9.19, 26.29], [-1.48, 4.73, 25.97], [4.26, 5.38, 25.73], [-3.67, 7.83, 25.54], [1.67, 9.04, 23.25], [-0.74, 3.71, 23.16], [5.03, 4.29, 22.82], [-3.54, 7.67, 22.48], [-1.71, 5.3, 21.45], [3.78, 6.15, 21.35], [-0.03, 11.44, 20.36], [-3.12, 6.99, 19.93], [2.65, 7.65, 19.72], [0.24, 2.25, 19.52]], "largest_force_eV_per_A": 0.055}, "run_times": ["structure search with the learned potential PET-MAD and D3 (94 atoms): 151 s on 16 vCPUs (AMD EPYC).", "r²SCAN+rVV10 relaxation of a slab in our DFT code, 3 runs (40 to 94 atoms): 87 to 405 s each on 16 vCPUs (AMD EPYC).", "r²SCAN+rVV10 single point of a slab in our DFT code, 3 runs (40 to 94 atoms): 42 to 327 s each on 16 vCPUs (AMD EPYC, Intel Xeon)."]}